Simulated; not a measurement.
{"formula": "Zr4Ir3", "space_group": "R-3m", "property": "plasma frequency and Fermi velocity", "method": {"name": "r²SCAN", "program": "The DFT code and BoltzTraP2 26.3.1", "known_error": "In our tests on 28 metals, its plasma frequencies missed the measured ones by 13% in the median and were mostly too high, most of all in the magnets Fe and FeSn, at 1.7 and 2.6 times the measured."}, "notes": ["BoltzTraP2 interpolated the bands from 396 irreducible k-points. The sums over the Fermi surface are at 300 K, without spin–orbit coupling. The plasma frequency is Drude's, unscreened. All electrons are taken to have one mean free path λ, which isn't calculated. Correlations that make electrons heavier are left out."], "structure": {"cell": {"a": 4.604, "c": 22.404}, "sites": [["Zr", "6c", 0, 0, 0.1278], ["Zr", "6c", 0, 0, 0.3785], ["Ir", "3a", 0, 0, 0], ["Ir", "6c", 0, 0, 0.2514]], "relaxed_in": "r²SCAN", "starting_structure": "a calculated one from the Alexandria database"}, "values": {"plasma_frequency_eV": 4.31, "rms_fermi_velocity_1e5_m_per_s": 4.98, "resistivity_times_mean_free_path_1e-16_ohm_m2": 14.7, "lowest_plasma_frequency_eV": 4.29, "highest_plasma_frequency_eV": 4.36, "resistivity_times_mean_free_path_along_best_axis_1e-16_ohm_m2": 14.3, "resistivity_times_mean_free_path_along_worst_axis_1e-16_ohm_m2": 14.9}, "ground_state": {"method": "r²SCAN", "program": "dft", "energy_above_hull_meV_per_atom": 66, "magnetic_order": "none"}, "notes_on_the_results": {"notes": ["The plasma frequency is 4.29 eV in the ab plane and 4.36 along c, with a root mean square of 4.31. On their own k-mesh, these sums have 0.56 states per eV and atom at the Fermi level.", "The resistivity times λ is 14.9 × 10⁻¹⁶ Ω m² in the ab plane and 14.3 along c, with a harmonic mean of 14.7."]}, "run_times": {"this_property": ["r²SCAN single point with band energies, 2 runs (7 atoms, 392 k-points): 10 s (bands at 58 k-points) and 14 s (bands at 144 k-points) on 4 vCPUs (AMD EPYC).", "r²SCAN single point with band energies, 3 runs (7 atoms, 392 k-points): from 12 s (bands at 396 k-points) to 27 s (bands at 320 k-points) on 16 vCPUs, summing to 55 s.", "BoltzTraP2, band interpolation and Boltzmann transport, 3 runs (7 atoms, 5 bands): from 5 s (58 irreducible k-points) to 6 s (396 irreducible k-points) on 4 vCPUs (Intel Xeon), summing to 16 s.", "Together these used 17 vCPU-minutes."]}}